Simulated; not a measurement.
{"formula": "PdCu4Ag", "space_group": "F-43m", "property": "orbital make-up of the electronic states", "method": {"name": "r²SCAN, with Löwdin's projections of the states", "program": "our DFT code", "known_error": "In our tests on 61 crystals, our DFT code and VASP agreed within 0.05 eV on a centre and 1 point on a share nine times in ten, but another choice of orbitals often changes a share by 10 to 60% of itself, and typically moves a centre by 0.1 eV, or by 0.3 for an early metal's d and 0.7 for a metal's p."}, "notes": ["Our DFT code projects the states on free atoms' orbitals, made orthogonal by Löwdin's method, and our own script averages over energy, so counts and shares are approximate.", "A shell's centre is the mean energy of the middle 80% of its filled states, over all its element's atoms, and its marks are the means around their 10% and 90% points. Its count includes its share of the bonds, so a formally empty shell has one too.", "Energies are from the Fermi level, and states are counted down to −12 eV. A shell may have gaps between its marks, so its centre is a mean and needn't be a level. Weight in a distant band can pull a mark far out, and the centre too.", "Densities of states are of both spins, and are converged to about 5%, except beside narrow peaks and in dips. Those at the Fermi level are averaged over about 0.1 eV, so beside a steep edge they take in its tail."], "caution": "Some of these results are doubtful; see the notes after them.", "structure": {"cell": {"a": 6.796}, "sites": [["Pd", "4a", 0, 0, 0], ["Cu", "16e", 0.6251, 0.6251, 0.6251], ["Ag", "4c", 0.25, 0.25, 0.25]], "relaxed_in": "r²SCAN", "starting_structure": "a calculated one from the Alexandria database"}, "values": {"filled_shells": {"Pd 4d": {"electrons_per_atom": 9.5, "centre_eV": -2.46, "lower_mark_eV": -4.6, "upper_mark_eV": -1.2}, "Cu 3d": {"electrons_per_atom": 9.8, "centre_eV": -2.82, "lower_mark_eV": -4.4, "upper_mark_eV": -1.5}, "Ag 4d": {"electrons_per_atom": 9.8, "centre_eV": -4.74, "lower_mark_eV": -5.7, "upper_mark_eV": -2.6}}, "states_at_the_fermi_level_per_eV_per_atom": 0.42, "mean_states_per_eV_per_atom_in_ranges_from_the_fermi_level": {"−1.5 to 0 eV": 0.97, "−0.3 to 0 eV": 0.37, "0 to 0.3 eV": 0.34, "0 to 1.5 eV": 0.28}, "shares_at_the_fermi_level_percent": {"Cu 3d": 18, "Pd 4d": 15, "Ag 4d": 3, "the rest": 64}, "states_at_the_fermi_level_per_eV_per_atom_of_its_element": {"Pd 4d": 0.39, "Cu 3d": 0.11, "Ag 4d": 0.081}}, "ground_state": {"method": "r²SCAN", "program": "our DFT code", "energy_above_hull_meV_per_atom": 74, "magnetic_order": "none"}, "notes_on_the_results": {"notes": ["Within 1.5 eV of the Fermi level the density of states, per eV and atom and averaged over about 0.1 eV, is highest (4.22) at −1.40 eV. It stays above half of that from −1.58 to −1.27 eV, which reaches beyond those 1.5 eV. Within 1.5 eV of the Fermi level it is lowest (0.19) at +1.10 eV.", "The rest of the states lies in shells that aren't named, such as most elements' outer s, or in no orbital, as between the atoms. At the Fermi level it is so large that the named shells are a poor description. Most metals' empty p shells aren't projected on, so their neighbours' counts and shares take in part of that weight."]}, "run_times": {"this_property": ["Our DFT code, r²SCAN single point with density of states (6 atoms, 9×9×9 k-mesh, 17×17×17 k-mesh for the density of states): 30 s on 4 vCPUs (Intel Xeon)."]}}